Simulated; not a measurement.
{"formula": "MoCrRuPt", "space_group": "Pmmm", "property": "optical response and colour of a metal", "method": {"name": "r²SCAN", "program": "dft", "known_error": "In our tests on 21 metals, its reflectance near 633 nm missed the measured one by 4 percentage points in the median, but by 19 to 28 in copper, TiN and AuAl₂, and in an earlier test by 38 in VN."}, "notes": ["The spectrum is that of independent particles, without local fields or spin–orbit coupling. The free electrons' damping isn't calculated, but taken as 0.1 eV. The transitions between bands are smeared by 0.1 eV, and their lifetimes, which would smooth peaks and dips, are left out.", "A reflectance is a flat surface's at normal incidence, and the colour is that of its mirror reflection in daylight. They and ε are means over polarisations. The film is free-standing and has that mean ε, and the sunlight is AM1.5G. The sphere is far smaller than the wavelength, and a value for a range is a mean over photon energy.", "These are the figures of the magnetic order that is given, and can change much with that order. The plasma energy and colour can be far off if the moments are false.", "The lowest plasmon is taken as the first energy at which ε₁ rises through zero with an ε₂ under 2, or under 5 if that zero is sharp. The strongest peak of energy loss can lie far higher. Over 8 eV ε₁ often grazes zero, so the plasmon can be many eV wide, and another zero could have counted. Its energy hasn't been tested against measurement.", "The remaining notes are on the crystal's structure and ground state.", "r²SCAN puts the magnetic metals Cr, Fe and Co too low in energy beside many of their compounds, so one that has been made can seem unstable, most of all where that element is among its competing phases.", "r²SCAN can give a metal moments that are too large, or that the real one lacks, and can choose the wrong order."], "structure": {"cell": {"a": 3.766, "b": 3.81, "c": 3.975}, "sites": [["Mo", "1a", 0, 0, 0], ["Cr", "1d", 0.5, 0, 0.5], ["Ru", "1f", 0.5, 0.5, 0], ["Pt", "1g", 0, 0.5, 0.5]], "relaxed_in": "r²SCAN", "starting_structure": "a calculated one from the Alexandria database"}, "values": {"unscreened_plasma_energy_of_free_electrons_eV": 5.89, "least_unscreened_plasma_energy_over_polarisations_eV": 5.5, "polarisation_of_plasmon_and_onset": "along b", "lowest_plasmon_eV": 12.73, "interband_onset_eV": null, "reflectance_percent": {"450 nm": 64, "550 nm": 65, "633 nm": 66, "650 nm": 66}, "permittivity_at_633_nm": {"ε1": -0.27, "ε2": 45}, "interband_ε2": {"0.5 eV": 65, "0.75 eV": 37, "1 eV": 39, "1.25 eV": 43, "1.5 eV": 43, "2 eV": 43, "3 eV": 28, "5 eV": 8.1}, "plasmonic_quality_−ε1/ε2_at_633_nm": 0.01, "colour_CIELAB": {"L*": 85, "a*": 0, "b*": 1, "C*": 1}, "sunlight_absorbed_by_an_opaque_piece_percent": 34, "daylight_through_a_10_nm_film_percent": 10, "width_of_hyperbolic_range_eV": 0.0, "absorption_of_a_small_sphere_in_water_um2_per_um3": {"400 to 700 nm": 7.6, "700 to 1350 nm": 3.1}, "mean_interband_ε2_from_800_to_2500_nm": 43}, "ground_state": {"method": "r²SCAN", "program": "dft", "energy_above_hull_meV_per_atom": 130, "magnetic_order": "ferrimagnetic"}, "notes_on_the_results": {"notes": ["The free electrons' plasma energy is 5.89 eV (5.5 along a, 6.3 along b and 5.8 along c). The plasmon is given for light polarised along b, where the crystal conducts best. That polarisation's ε₁ first rises through zero at 1.13 eV, but with an ε₂ of 46 that is too damped to count as a plasmon. The lowest zero that is sharp, or has little loss, is the plasmon at 12.73 eV.", "Up to 8 eV, the mean ε₂ of the transitions between bands has a local peak of 46 at 1.8 eV. For light polarised along b, the ε₂ of the transitions between bands is already over 1 at 0.3 eV, the lowest energy that is looked at, so no onset is given. A clear window, in which it stays under 1 just above the plasmon, is looked for only where the plasmon lies under 5 eV.", "At 633 nm, by axis, ε is −0.83 + 49i along a, −4.2 + 36i along b and 4.2 + 48i along c. Depending on the polarisation, it reflects 67% along a, 65% along b and 66% along c, a contrast of 3 points by the unrounded values.", "The absorption of a small sphere of it in water has no strong, clear peak between 0.5 and 5 eV, but rises to 55 μm² per μm³ by 5 eV. The sphere's plasmon needs ε₁ near −3.5 and a small ε₂.", "From 1.67 eV to 2.09 eV, ε₁ is negative for one polarisation and positive for another, and that is the widest of several such stretches. But to count as hyperbolic it has to be larger in size than ε₂ in both, and no such range is 0.05 eV wide. Within that stretch it comes nearest at 1.94 eV, where ε is −0.19 + 50i along a, −4.0 + 37i along b and 5.2 + 49i along c."]}, "run_times": {"this_property": ["r²SCAN single point with independent-particle optics (4 atoms, 4,050 k-points, 2,025-point k-mesh for the optics, 72 bands, k·p interpolation between the k-points, spin-polarised): 52 s on 16 vCPUs (Intel Xeon)."]}}